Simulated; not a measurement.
{"formula": "CsScVI6", "space_group": "P312", "property": "orbital make-up of the electronic states", "method": {"name": "r²SCAN+U+rVV10 (U = 1 eV on V), with Löwdin's projections of the states", "program": "our DFT code", "known_error": "In our tests on eleven compounds of Cr to Ni, VASP's U, which acts on other orbitals than our DFT code's, gave the d states 1 to 9 points more of the valence edge, in one made the lowest empty state another band's, and moved the d states' centre up by up to 0.4 eV and the anion's p down by up to 0.6 in the five where those were compared, while another choice of orbitals often changes a share by 10 to 60% of itself."}, "notes": ["Our DFT code projects the states on free atoms' orbitals, made orthogonal by Löwdin's method, and our own script averages over energy, so counts and shares are approximate.", "A shell's centre is the mean energy of the middle 80% of its filled states, over all its element's atoms, and its marks are the means around their 10% and 90% points. Its count includes its share of the bonds, so a formally empty shell has one too.", "Energies are from the valence-band top, and states are counted down to −17 eV. A shell may have gaps between its marks, so its centre is a mean and needn't be a level. Weight in a distant band can pull a mark far out, and the centre too.", "The U lowers the filled states of the shell that it acts on and raises the empty ones, so these figures depend on its size.", "The shares of the highest filled and the lowest empty state are means over any states that are degenerate with them. Those within 0.3 eV can differ, since a flatter band nearby can outweigh that state.", "The rest of the states lies in shells that aren't named, such as most elements' outer s, or in no orbital, as between the atoms. Most metals' empty p shells aren't projected on, so their neighbours' counts and shares take in part of that weight.", "The empty d shell of Cs isn't projected on, so the other atoms' shares take in part of that weight.", "The d shell of Sc is wide enough to take in part of the neighbours' states, so its weight in the filled states can be too high.", "These states are calculated without spin–orbit coupling, which would split Cs 5p and I 5p.", "The remaining notes are on the crystal's structure and ground state.", "In our tests on five chlorides and bromides, the gap in r²SCAN with a U was up to 1.5 eV too narrow.", "r²SCAN+U+rVV10 can choose the wrong magnetic order, or give one to a crystal that really has none."], "caution": "The crystal's structure or ground state is in some doubt; see the notes after the results.", "values": {"filled_shells": {"Cs 5p": {"electrons_per_atom": 6.0, "centre_eV": -8.21, "lower_mark_eV": -8.2, "upper_mark_eV": -8.2}, "Sc 3d": {"electrons_per_atom": 1.6, "centre_eV": null, "lower_mark_eV": null, "upper_mark_eV": -1.4}, "V 3d": {"electrons_per_atom": 3.7, "centre_eV": -0.71, "lower_mark_eV": -2.7, "upper_mark_eV": 0.0}, "I 5p": {"electrons_per_atom": 5.4, "centre_eV": -2.11, "lower_mark_eV": -3.4, "upper_mark_eV": -1.0}}, "shares_within_0.3_eV_of_the_valence_band_top_percent": {"V 3d": 77, "I 5p": 21, "Sc 3d": 1, "the rest": 1}, "shares_within_0.3_eV_of_the_conduction_band_bottom_percent": {"Sc 3d": 86, "I 5p": 8, "V 3d": 2, "the rest": 4}, "shares_of_the_highest_filled_state_percent": {"V 3d": 65, "I 5p": 34, "the rest": 1}, "shares_of_the_lowest_empty_state_percent": {"Sc 3d": 88, "I 5p": 4, "the rest": 8}, "other_spins_edge_below_the_valence_band_top_eV": 0.69, "other_spins_edge_above_the_conduction_band_bottom_eV": 0.05, "top_and_bottom_have_opposite_spins": false}, "structure": {"cell": {"a": 7.33, "c": 8.716}, "sites": [["Cs", "1a", 0, 0, 0], ["Sc", "1d", "1/3", "2/3", 0.5], ["V", "1f", "2/3", "1/3", 0.5], ["I", "6l", 0.3605, 0.0022, 0.6891]], "relaxed_in": "r²SCAN+U+rVV10 (U = 1 eV on V)", "starting_structure": "a calculated one from the Alexandria database"}, "ground_state": {"method": "r²SCAN+U+rVV10", "program": "our DFT code", "energy_above_hull_meV_per_atom": 65, "magnetic_order": "ferromagnetic", "kind_of_order_is_decided_in_this_method": false}, "notes_on_the_results": {"notes": ["Part of Sc 3d lies far down, among the s bands, which pull its lower mark down to −7.4 eV, and can pull its centre too, which comes out at −2.45 eV, so neither is given as a value.", "The highest energy at which Cs 5p holds most of the states is −8.15 eV, and the next band begins 4.10 eV above that.", "The remaining notes are on the crystal's structure and ground state.", "The magnetic order is undecided, since the lowest states are too close to rank with confidence. The spins lie 7.3 Å or more apart and hardly couple, so they would be paramagnetic at all but the lowest temperatures."]}, "run_times": {"this_property": ["Our DFT code, r²SCAN+U+rVV10 single point with density of states (9 atoms, 48 k-points, 567-point k-mesh for the density of states, spin-polarised): 82 s on 16 vCPUs (Intel Xeon)."]}}